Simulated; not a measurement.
{"formula": "Si3N4", "space_group": "P6_3/m", "property": "point defect", "of": {"defect": "C on Si's site"}, "method": {"name": "DD-RSH-CAM supercell at one k-point, with the atoms relaxed from where r²SCAN left them after a search in PBEsol, and corrected for its size, with r²SCAN's changes of energy in a larger supercell of 168 atoms", "program": "VASP 6.6.1, with our DFT code for the band gap and the permittivities, and pydefect 0.10.1 for the correction", "known_error": "This sort of defect wasn't checked systematically, but donors' levels deeper than 0.1 eV were 0.4 eV from measured ones on average, and anion vacancies' 0.2 eV; those tests had no larger supercell and no relaxation in the hybrid. This method failed a later check on impurities of many sorts, though it would have passed without the cases in Ge. It missed 6 of 24 measured levels, and we allowed at most a fifth. With each missed one put at a band edge, it was off by 19% of the gap on average, and a guess of mid-gap by 28%. That leaves out 82 more, which it hadn't settled or hadn't been run for. Of the 17 in hosts other than Ge it missed 3, and was off by 14%, against that guess's 25%."}, "notes": ["An electron that might trap itself beside it wasn't sought. This C has no valence electron left to give once the defect's charge is 0, so at +2 the further holes are on the host's atoms. Only the nearest neighbours are listed, so longer bonds may be left out.", "The remaining notes are on the crystal's structure and ground state.", "The gap in r²SCAN is typically 20 to 30% too narrow, by our tests."], "caution": "Some of these results are doubtful; see the notes after them.", "structure": {"cell": {"a": 7.606, "c": 2.906}, "sites": [["Si", "6h", 0.1755, 0.4061, 0.25], ["N", "2c", "1/3", "2/3", 0.25], ["N", "6h", 0.3303, 0.2991, 0.25]], "relaxed_in": "r²SCAN", "starting_structure": "a measured one from the Crystallography Open Database"}, "values": {"host_band_gap_eV": 6.92, "stable_charges": [2, 1, 0, -1, -2], "transition_levels": [{"charges": "+2/+1", "above_valence_band_eV": 0.09, "below_conduction_band_eV": 6.82}, {"charges": "+1/0", "above_valence_band_eV": 0.84, "below_conduction_band_eV": 6.08}, {"charges": "0/-1", "above_valence_band_eV": 4.91, "below_conduction_band_eV": 2.0}, {"charges": "-1/-2", "above_valence_band_eV": 5.03, "below_conduction_band_eV": 1.89}], "capture_of_a_carrier": {"charge_before": -1, "captures": "hole", "zero_phonon_line_eV": 4.91, "relaxation_energy_eV": 1.63, "mean_phonon_energy_meV": 70, "huang_rhys_factor": 23.3, "classical_barrier_to_nonradiative_capture_eV": 1.65, "emission_peak_if_radiative_eV": 3.28, "emission_width_at_300_K_eV": 0.85}}, "ground_state": {"method": "r²SCAN", "program": "our DFT code", "energy_above_hull_meV_per_atom": 0, "magnetic_order": "none"}, "notes_on_the_results": {"notes": ["Charges from +2 to −2 were calculated, in a supercell of 84 atoms whose images lie 9.6 Å apart. There, at one mean-value k-point, away from Γ, VASP relaxed 28 defect structures with PBEsol, and then, with r²SCAN, the best at each charge that the defect held. A relaxation stops, often at its first step in the second functional, once it is predicted to gain under 4 meV more in the first or 8 meV in the second, and that gain is counted. One that runs out of steps may have up to 50 meV left. The size correction (after Kumagai and Oba) uses a static permittivity of 7.7.", "VASP then relaxed the perfect cell and six of the defect's structures in DD-RSH-CAM, on the same lattice. The perfect cell's atoms moved by up to 0.01 Å, which gained 0.00 eV, and the defect's structures were given the same moves beforehand. The valence-band top is the perfect cell's highest level, moved by r²SCAN's step from its k-point to the true top. The gap of 6.92 eV is DD-RSH-CAM's by our DFT code on r²SCAN's structure, plus the 0.01 eV by which relaxing widened it at the cell's k-point. DD-RSH-CAM's share of exact exchange falls from 100% at short range to 25% at long range, which is the inverse of the crystal's electronic permittivity, and is half way between at 0.3 Å.", "With r²SCAN, VASP also relaxed the states that are stable or nearly so in a larger supercell, of 168 atoms whose images lie 13.2 Å apart, and corrected them likewise. That changed their energies by −0.03 eV at +1, −0.04 eV at 0, 0.00 eV at −1 and +0.05 eV at −2. DD-RSH-CAM wasn't run in that cell, and its energies at those charges are given the same changes.", "As the Fermi level rises through the gap, the defect's charge goes from +2 to +1, then 0, then −1, then −2. (+2/+1) lies 0.09 eV above the valence-band top and 6.82 eV below the conduction-band bottom. (+1/0) lies 0.84 eV above the valence-band top and 6.08 eV below the conduction-band bottom. (0/−1) lies 4.91 eV above the valence-band top and 2.00 eV below the conduction-band bottom. (−1/−2) lies 5.03 eV above the valence-band top and 1.89 eV below the conduction-band bottom.", "Counting from the valence-band top, the study from r²SCAN's energies, in HSE06's gap of 5.8 eV, has (+1/0) at 0.40 eV; (0/−1) at 4.22 eV; (−1/−2) at 4.36 eV. That puts (+1/0) 5.37 eV, (0/−1) 1.55 eV and (−1/−2) 1.41 eV below HSE06's conduction-band bottom. That study's energy at a charge of +1 isn't plain r²SCAN's, whose self-interaction tends to spread a carrier. The trapped hole's energy is taken from its orbital, as calculated in the same structure without that carrier.", "At a charge of 0, it has 4 N at 1.53 Å, where Si had 4 N at 1.73 Å. At a charge of −1, with one unpaired electron and 72% of the atoms' spin on one C, it has 3 N at 1.46 Å, where Si had 4 N at 1.73 Å (of which 1 N is now 2.43 Å away), and lies 0.5 Å off the site. At a charge of +1, with one unpaired electron and 70% of the atoms' spin on one N, it has 4 N at 1.50 to 1.63 Å, where Si had 4 N at 1.73 Å. At a charge of −2, it has 3 N at 1.51 Å, where Si had 4 N at 1.73 Å (of which 1 N is now 2.85 Å away), and lies 0.9 Å off the site. At a charge of +2, it has 3 N at 1.35 to 1.41 Å, where Si had 4 N at 1.73 Å (of which 1 N is now 2.10 Å away), and lies 0.5 Å off the site, and one N atom has moved 1.2 Å towards the defect's site, and two N have formed a bond of 1.48 Å.", "The defect's own relaxation in DD-RSH-CAM gained 0.03 eV at +2, 0.04 eV at +1, 0.00 eV at 0, 0.02 eV at −1 and 0.01 eV at −2. With self-interaction taken out, the study in r²SCAN traps a hole 0.40 eV from the valence-band top, at a charge of +1. Methods can differ by half an eV or more on such a carrier, even on one structure.", "At a charge of −1 the defect can capture a hole from the valence-band top, which frees 4.91 eV. The atoms then move, by 3.1 amu^½ Å in mass-weighted distance, and give 1.63 eV to phonons, so the emission peaks at 3.28 eV. Of that relaxation, 0.24 eV is the correction for the cell's size, mostly for the ions' polarisation beyond it. The motion and its forces are only those within the cell. By the forces that set off that motion, the phonons' mean energy is 70 meV, and so the Huang–Rhys factor is 23. That makes the band 0.80 eV wide at half its height in the cold, and 0.85 eV at 300 K. The two states' parabolas cross 1.7 eV up, which is the classical barrier to capture without light. Any error in DD-RSH-CAM's gap passes into these energies. Stiff modes rule the phonons' mean energy, so the Huang–Rhys factor is a lower bound. This hybrid's light wasn't checked against measurement.", "That near the valence-band top, and at so high a charge, (+2/+1) may not lie in the gap at all, given the error of the correction for the cell's size.", "The charge −1 is stable by only 0.06 eV, which is within this method's error, so it may not be stable at all. In the study in r²SCAN, the last hole at a charge of +2 is bound hardly more deeply, if at all, than one that traps itself in the perfect crystal, which gains 0.16 eV with its self-interaction avoided. So it may belong or pass to the host, and that charge may not be stable.", "The functionals r²SCAN and DD-RSH-CAM agree that this defect can turn positive (a donor level) or negative (an acceptor level), but not on its charges: in r²SCAN it is stable at a charge of +1, 0, −1 and −2; in DD-RSH-CAM at +2, +1, 0, −1 and −2. A level counts here however deep it is, and needn't dope the crystal. The defect has no settled list of charges in HSE06. Of the levels that can be compared, (+1/0) differs most: r²SCAN and DD-RSH-CAM put it 7% and 12% of the way up their gaps, and differ by 5% of the gap. Levels that aren't settled in HSE06 are left out of this comparison, and the functionals may differ more on those. These results aren't independent: each hybrid starts from r²SCAN's structures and spins and tries no other charge, and r²SCAN takes HSE06's band edges.", "Across a series of dopants on Si's site in this crystal, r²SCAN, HSE06 and DD-RSH-CAM mostly agree on the trend of the levels that all three give as values. Among 17 dopants, 121 pairs of those levels have the same charges and lie at least 5% of the gap apart in some functional, and all three put 120 of these pairs in the same order. That leaves out any level that one of them doesn't settle, on which they may agree less. On whether a dopant can turn positive, negative, both or neither anywhere in the gap, they agree for 11 of the 12 whose stable charges all three give."]}, "run_times": {"this_property": ["Our DFT code, r²SCAN DFPT permittivity and Born charges with their ground state (14 atoms, 72 k-points, further k-points of its own for the field's response): 6 s on 16 vCPUs (Intel Xeon).", "Our DFT code, RPA@r²SCAN dielectric matrix at one q-point with its ground state (14 atoms, 3 k-points, 1,307 empty bands, 150 eV screening cutoff): 10 s on 16 vCPUs (AMD EPYC).", "Our DFT code, DD-RSH-CAM single point (14 atoms, 63 k-points): 14 s on 16 vCPUs (AMD EPYC).", "Our DFT code, DD-RSH-CAM's screened stand-in single point with band energies (14 atoms, 63 k-points, bands at 6 k-points): 41 s on 16 vCPUs (AMD EPYC).", "Our DFT code, r²SCAN single point (14 atoms, 72 k-points): 5 s on 4 vCPUs (AMD EPYC).", "Our DFT code, HSE06 single point with band energies (14 atoms, 63 k-points, bands at 6 k-points): 34 s on 16 vCPUs (AMD EPYC).", "Our DFT code, r²SCAN single point with band energies (14 atoms, 160 k-points, bands at 4 k-points): 6 s on 4 vCPUs (AMD EPYC).", "Our DFT code, r²SCAN DFPT Γ-point phonons, permittivity and Born charges with their ground state (14 atoms, 72 k-points, further k-points of its own for the field's response): 18 s on 16 vCPUs (AMD EPYC).", "pydefect, finite-size charge corrections, 39 runs: 2 to 6 s each on 4 vCPUs (AMD EPYC), summing to 2.0 min.", "Its runs, timed or not, include those on the perfect crystal, and the semilocal search for the defect's structures."]}}